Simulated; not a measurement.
{"material": "amorphous SiO₂/largely crystalline HfO₂ with an oxide layer of 75% Sc and 25% Mo", "family": "dipole layers between amorphous silica and largely crystalline hafnia", "design": {"dopant": "Sc", "codopant": "Mo", "share": 25}, "added_cations_1e14_per_cm2": {"Mo": 1.81, "Sc": 5.44}, "method": "Learned potentials made this structure. NEP89 quenched the two films, and PET-MAD relaxed them, and then, with every mass set to 25 u, melted the middle of the stack at 5000 K, held it at 3200 K for 4.5 ps, cooled it to 1400 K in 9 ps and then to 100 K, and relaxed it. r²SCAN at 500 eV (PAW, Γ point, dipole correction) then relaxed it for up to 12 steps, towards 0.12 eV/Å. Atoms tagged 0 stayed where the potentials put them, and those tagged 2 moved as one body. The undoped stacks' and crystalline oxides' values were calculated beforehand in the DFT code, with the same PAW files. A threshold shift is the vacuum step of a blank, which is the same stack with a layer of HfO₂, less this stack's.", "check_against_measurements": "This method missed its check: for six elements, differences between mean shifts were 0.32 V off, where 0.25 was allowed and predicting no change gives 0.44. That supports a large change's direction, and not its size. The other quantities are unchecked. No measured shift was compared for Mo. Measured with Sc alone, in other stacks: −0.05 V for a whole film of its oxide, with fixed charge taken out (Adachi et al., ECS Transactions 11(4), 157, 2007).", "limits": "There is no silicon channel, gate metal or fixed charge, and the layer was put at the interface by hand. The potentials have no explicit long-range electrostatics. PET-MAD's energies favour large dipoles more than r²SCAN's do, so it probably exaggerates differences between layers. The slab's free faces can set its gap. The melt's height is fixed by an assumed volume for each oxide, which the added thickness mostly repeats.", "note": "This is one small glass. Its step scatters from glass to glass by 0.6 to 1.2 V, depending on the layer, so only the mean of many is a prediction. A state's shares are as the DFT code divides it among the atoms, and another division would give other shares.", "zero_of_the_shifts": "The blank only adds HfO₂ to HfO₂, which should shift nothing, yet its vacuum step lies 0.26 ± 0.05 V from that of the stack with no layer, for an unknown cause. So the zero of these shifts is unsure by about that much, and those from the blank were mostly more negative than the measured ones. This layer's mean shift is negative from the blank and positive from the stack with no layer, so the calculation doesn't show which way it moves a threshold.", "threshold_shift_of_all_cells_V": {"mean": -0.052, "standard_error": 0.078, "cells": 125, "mean_from_the_stack_with_no_layer": 0.204}, "r2SCAN": {"vacuum_step_hafnia_less_silica_eV": -1.069, "slab_gap_eV": 2.824, "highest_filled_state_shares": {"O": 0.95, "Si": 0.0, "Hf": 0.05, "Sc": 0.0, "Mo": 0.0}, "lowest_empty_state_shares": {"O": 0.4, "Si": 0.02, "Hf": 0.0, "Sc": 0.01, "Mo": 0.56}, "threshold_shift_V": -0.161, "largest_force_left_eV_per_angstrom": 0.086, "dopants": {"Mo": {"effective_coordination_number": 3.99, "oxygen_bond_angstrom": 1.79, "share_of_its_oxygens_on_Si": 0.22, "share_of_its_oxygens_on_Hf": 0.33}, "Sc": {"effective_coordination_number": 5.09, "oxygen_bond_angstrom": 2.073, "share_of_its_oxygens_on_Si": 0.15, "share_of_its_oxygens_on_Hf": 0.78}}, "Si_O_Si_bridges": 44, "oxygens_on_one_Si": 8, "O_O_bonds": 0}, "structure_from_the_learned_potentials": {"cell_angstrom": [10.5, 10.5, 29.0], "elements": "O Si O O Si Si O O O O O Si O Si O Si O O Si O O O O Si Si O Si O Si O Si O O O Si Si O O Si O O O Si O Si O Si Si Si O O O Si Si O O O Si O O O O O O O Si O O O O O O O O O Hf Hf O O O O O O O O Hf O O O O O O O Hf O O O O O O Hf Hf O O O O Hf O Hf Hf O O O Hf Hf O O O O Hf O O O Hf O Hf O O O Hf Hf Hf O Hf O Hf O Hf Hf Hf Hf O O Hf Sc Sc Mo O O O O O O O Sc O O Mo Sc O O O O Sc O Sc O", "tags": "10000011001001100010110110111100101010111001000100110000111000100000101021221112222212211222121221111221111112211112122111212222222222111122111111111111111111111111111", "positions_angstrom": [[8.78, 9.562, 9.503], [5.124, 1.172, 6.085], [5.323, 3.706, 8.423], [8.865, 1.651, 5.788], [7.66, 2.62, 6.307], [10.136, 1.412, 6.758], [7.117, 1.459, 12.637], [3.173, 0.231, 10.57], [8.237, 4.099, 6.055], [4.528, 6.225, 8.429], [0.274, 7.352, 12.735], [8.641, 9.618, 7.915], [7.549, 8.554, 5.064], [2.995, 1.104, 11.934], [2.34, 2.568, 11.718], [0.167, 6.698, 8.449], [8.772, 8.165, 7.213], [3.753, 8.69, 8.89], [2.651, 9.887, 9.263], [9.89, 0.076, 7.637], [8.859, 3.466, 10.092], [4.527, 1.452, 12.367], [0.75, 8.021, 7.653], [9.753, 7.544, 11.452], [10.194, 10.064, 10.222], [2.434, 0.303, 7.949], [6.844, 6.968, 10.82], [8.111, 7.662, 11.522], [2.162, 3.901, 10.782], [3.365, 4.209, 9.783], [5.025, 7.752, 8.474], [9.002, 6.321, 5.245], [6.09, 1.677, 10.149], [10.246, 2.674, 7.787], [7.581, 2.692, 13.609], [6.013, 2.256, 8.62], [10.038, 9.26, 11.604], [3.163, 4.462, 7.026], [10.128, 2.679, 9.455], [2.042, 5.104, 11.801], [5.835, 9.9, 11.689], [3.552, 1.296, 5.705], [1.809, 5.321, 6.724], [2.104, 0.587, 13.217], [9.44, 5.14, 6.273], [1.423, 5.681, 8.277], [2.34, 0.419, 6.339], [8.448, 4.572, 11.217], [8.935, 7.883, 5.605], [7.305, 10.165, 7.191], [1.149, 9.519, 9.707], [7.901, 3.878, 12.558], [4.047, 4.688, 8.418], [1.264, 8.144, 6.104], [5.156, 1.198, 7.723], [0.493, 4.634, 6.003], [6.262, 7.783, 9.537], [5.928, 1.059, 11.651], [10.207, 1.197, 10.154], [9.471, 5.82, 7.751], [0.996, 1.225, 5.934], [10.416, 8.448, 5.2], [9.623, 5.561, 11.742], [2.024, 6.709, 5.857], [6.22, 2.295, 5.595], [6.49, 9.203, 6.142], [7.465, 2.416, 7.911], [5.609, 8.139, 6.998], [10.28, 7.169, 9.927], [2.268, 9.375, 5.817], [0.878, 3.561, 9.896], [5.518, 10.246, 5.408], [4.45, 5.044, 23.886], [0.089, 3.339, 18.195], [6.934, 10.292, 22.119], [8.409, 3.293, 23.506], [1.524, 4.841, 18.659], [5.684, 8.528, 20.293], [8.516, 7.214, 17.839], [1.685, 3.289, 22.12], [4.452, 8.541, 23.883], [6.932, 3.294, 22.123], [9.657, 3.301, 21.918], [4.453, 1.542, 23.883], [2.794, 0.212, 18.761], [5.82, 5.044, 22.413], [4.41, 10.295, 21.926], [6.382, 3.234, 14.566], [8.335, 4.933, 19.458], [1.685, 6.789, 22.122], [2.01, 1.537, 23.933], [9.704, 1.545, 23.872], [8.391, 8.639, 20.068], [0.571, 5.04, 22.405], [5.753, 4.249, 17.812], [7.264, 8.544, 23.934], [2.009, 5.037, 23.935], [2.81, 3.229, 18.878], [5.298, 1.536, 20.243], [0.838, 1.748, 16.203], [10.073, 6.695, 16.637], [0.574, 8.539, 22.403], [4.406, 6.795, 21.928], [5.351, 4.985, 20.284], [8.281, 1.582, 19.92], [0.565, 6.958, 18.405], [1.727, 2.184, 14.527], [5.697, 10.084, 18.229], [4.442, 10.194, 19.774], [0.575, 1.539, 22.402], [7.265, 1.542, 23.933], [3.245, 8.402, 19.773], [8.157, 10.271, 18.006], [9.426, 10.386, 19.784], [9.378, 3.176, 19.87], [2.01, 8.541, 23.934], [0.592, 3.775, 14.329], [6.934, 6.792, 22.124], [1.687, 10.29, 22.117], [1.701, 8.85, 18.568], [2.532, 8.244, 16.814], [8.017, 2.45, 17.274], [9.703, 5.045, 23.879], [5.057, 3.509, 15.933], [9.705, 8.541, 23.874], [8.41, 6.791, 23.507], [4.405, 3.298, 21.928], [9.657, 6.794, 21.918], [7.263, 5.042, 23.936], [3.155, 3.288, 23.512], [8.411, 10.291, 23.504], [5.822, 1.542, 22.412], [9.66, 10.293, 21.918], [3.157, 10.289, 23.51], [0.428, 8.64, 20.288], [7.363, 5.416, 17.848], [0.362, 1.593, 20.208], [4.57, 6.809, 19.742], [3.157, 6.789, 23.512], [5.823, 8.543, 22.411], [2.932, 6.398, 16.215], [0.292, 10.29, 18.253], [0.4, 5.021, 20.284], [4.758, 3.248, 19.379], [0.778, 5.424, 13.15], [1.319, 8.405, 14.002], [5.128, 8.598, 12.807], [4.536, 5.395, 15.727], [3.402, 8.682, 13.026], [5.982, 6.889, 18.281], [3.224, 5.946, 18.446], [8.829, 2.305, 14.526], [10.43, 8.097, 15.386], [5.796, 8.632, 14.347], [1.334, 1.548, 18.297], [3.399, 2.735, 15.252], [1.239, 5.313, 16.663], [6.899, 0.993, 17.304], [9.686, 3.135, 16.058], [8.804, 5.08, 16.361], [6.746, 0.537, 15.702], [7.23, 5.432, 10.525], [2.066, 6.619, 14.428], [7.053, 8.608, 18.628], [5.61, 7.043, 11.936], [9.604, 7.031, 19.884], [5.282, 1.994, 17.54]]}, "structure_after_r2SCAN": {"cell_angstrom": [10.5, 10.5, 29.0], "elements": "O Si O O Si Si O O O O O Si O Si O Si O O Si O O O O Si Si O Si O Si O Si O O O Si Si O O Si O O O Si O Si O Si Si Si O O O Si Si O O O Si O O O O O O O Si O O O O O O O O O Hf Hf O O O O O O O O Hf O O O O O O O Hf O O O O O O Hf Hf O O O O Hf O Hf Hf O O O Hf Hf O O O O Hf O O O Hf O Hf O O O Hf Hf Hf O Hf O Hf O Hf Hf Hf Hf O O Hf Sc Sc Mo O O O O O O O Sc O O Mo Sc O O O O Sc O Sc O", "tags": "10000011001001100010110110111100101010111001000100110000111000100000101021221112222212211222121221111221111112211112122111212222222222111122111111111111111111111111111", "positions_angstrom": [[8.774, 9.573, 9.501], [5.124, 1.172, 6.085], [5.323, 3.706, 8.423], [8.865, 1.651, 5.788], [7.66, 2.62, 6.307], [10.136, 1.412, 6.758], [7.176, 1.442, 12.559], [3.191, 0.263, 10.515], [8.237, 4.099, 6.055], [4.528, 6.225, 8.429], [0.224, 7.411, 12.705], [8.641, 9.618, 7.915], [7.549, 8.554, 5.064], [3.034, 1.063, 11.912], [2.409, 2.575, 11.802], [0.167, 6.698, 8.449], [8.772, 8.165, 7.213], [3.753, 8.69, 8.89], [2.653, 9.879, 9.249], [9.89, 0.076, 7.637], [8.904, 3.492, 10.028], [4.565, 1.36, 12.364], [0.75, 8.021, 7.653], [9.728, 7.59, 11.43], [10.195, 10.08, 10.205], [2.434, 0.303, 7.949], [6.865, 6.976, 10.751], [8.089, 7.685, 11.515], [2.212, 3.884, 10.802], [3.392, 4.155, 9.772], [5.025, 7.752, 8.474], [9.002, 6.321, 5.245], [6.083, 1.669, 10.134], [10.246, 2.674, 7.787], [7.597, 2.736, 13.46], [6.013, 2.256, 8.62], [10.023, 9.307, 11.596], [3.163, 4.462, 7.026], [10.164, 2.678, 9.446], [2.109, 5.145, 11.739], [5.928, 9.862, 11.626], [3.552, 1.296, 5.705], [1.809, 5.321, 6.724], [2.096, 0.498, 13.138], [9.44, 5.14, 6.273], [1.423, 5.681, 8.277], [2.34, 0.419, 6.339], [8.467, 4.61, 11.119], [8.935, 7.883, 5.605], [7.305, 10.165, 7.191], [1.155, 9.518, 9.715], [7.776, 3.923, 12.382], [4.047, 4.688, 8.418], [1.264, 8.144, 6.104], [5.156, 1.198, 7.723], [0.493, 4.634, 6.003], [6.277, 7.828, 9.502], [5.967, 1.018, 11.62], [10.212, 1.204, 10.145], [9.471, 5.82, 7.751], [0.996, 1.225, 5.934], [10.416, 8.448, 5.2], [9.637, 5.568, 11.693], [2.024, 6.709, 5.857], [6.22, 2.295, 5.595], [6.49, 9.203, 6.142], [7.465, 2.416, 7.911], [5.609, 8.139, 6.998], [10.255, 7.206, 9.906], [2.268, 9.375, 5.817], [0.94, 3.495, 9.924], [5.518, 10.246, 5.408], [4.586, 5.262, 23.571], [0.198, 3.547, 17.895], [7.07, 10.511, 21.804], [8.545, 3.511, 23.19], [1.631, 5.037, 18.345], [5.814, 8.735, 19.975], [8.633, 7.387, 17.564], [1.82, 3.508, 21.805], [4.588, 8.76, 23.568], [7.067, 3.512, 21.808], [9.793, 3.52, 21.603], [4.588, 1.761, 23.568], [2.915, 0.421, 18.46], [5.955, 5.262, 22.098], [4.546, 10.513, 21.611], [6.385, 3.265, 14.401], [8.423, 5.108, 19.138], [1.82, 7.008, 21.807], [2.146, 1.756, 23.618], [9.84, 1.763, 23.557], [8.513, 8.84, 19.769], [0.707, 5.258, 22.09], [5.829, 4.448, 17.512], [7.4, 8.762, 23.619], [2.145, 5.256, 23.62], [2.93, 3.443, 18.573], [5.442, 1.739, 19.925], [0.872, 1.877, 15.973], [10.177, 6.911, 16.345], [0.71, 8.757, 22.087], [4.542, 7.013, 21.612], [5.477, 5.202, 19.976], [8.415, 1.786, 19.659], [0.687, 7.176, 18.094], [1.738, 2.272, 14.302], [5.794, 10.257, 17.899], [4.565, 10.399, 19.458], [0.71, 1.757, 22.087], [7.401, 1.76, 23.618], [3.377, 8.611, 19.44], [8.258, 10.492, 17.737], [9.546, 10.589, 19.485], [9.491, 3.382, 19.573], [2.146, 8.759, 23.618], [0.622, 3.876, 14.164], [7.069, 7.011, 21.808], [1.823, 10.508, 21.802], [1.823, 9.069, 18.254], [2.672, 8.493, 16.497], [8.084, 2.671, 17.034], [9.839, 5.263, 23.564], [5.045, 3.67, 15.69], [9.84, 8.759, 23.559], [8.546, 7.009, 23.191], [4.54, 3.516, 21.613], [9.793, 7.012, 21.602], [7.398, 5.261, 23.621], [3.291, 3.507, 23.197], [8.547, 10.509, 23.188], [5.958, 1.76, 22.096], [9.796, 10.512, 21.602], [3.293, 10.507, 23.194], [0.559, 8.852, 19.976], [7.463, 5.594, 17.527], [0.495, 1.812, 19.901], [4.7, 7.02, 19.426], [3.292, 7.007, 23.197], [5.958, 8.761, 22.096], [3.039, 6.623, 15.961], [0.405, 10.496, 17.958], [0.52, 5.242, 19.97], [4.871, 3.455, 19.099], [0.837, 5.539, 13.068], [1.344, 8.64, 13.814], [5.218, 8.55, 12.725], [4.584, 5.565, 15.406], [3.502, 8.726, 12.895], [6.099, 7.087, 17.962], [3.33, 6.157, 18.141], [8.894, 2.432, 14.322], [10.5, 8.422, 15.225], [5.873, 8.547, 14.274], [1.457, 1.751, 18.016], [3.385, 2.858, 15.044], [1.341, 5.52, 16.377], [6.984, 1.192, 17.028], [9.764, 3.314, 15.826], [8.915, 5.282, 16.051], [6.881, 0.687, 15.439], [7.309, 5.49, 10.352], [2.089, 6.824, 14.227], [7.178, 8.802, 18.318], [5.62, 6.972, 11.853], [9.73, 7.24, 19.573], [5.35, 2.178, 17.254]]}, "run_times": ["melt and quench of 2 cells with the learned potential PET-MAD, 64 runs (167 atoms): 2,486 to 5,265 s each on 4 vCPUs (AMD EPYC, Intel Xeon).", "r²SCAN relaxation, 127 runs (167 atoms): 100 to 968 s each on 16 vCPUs (AMD EPYC, Intel Xeon).", "HSE06 single point, 4 runs (167 atoms): 435 to 449 s each on 16 vCPUs (AMD EPYC)."]}